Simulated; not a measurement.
{"formula": "LiAl(PO4)(OH)", "space_group": "P-1", "property": "relaxed structure and ground state", "method": {"name": "r²SCAN+D4", "program": "dft", "in_general": "The crystal is relaxed with density functional theory in a plane-wave PAW code, using r²SCAN+D4, with spin. That is r²SCAN, a meta-GGA functional, with the D4 correction for dispersion forces. DFT starts from a learned potential's guess (PET-MAD or PET-OMat) where that lies near the starting structure, and from the starting structure too where the guess goes far. A few collinear magnetic orders are tried wherever a moment survives, and the relaxation keeps the starting symmetry unless such an order lowers it. All this is at 0 K, for perfectly ordered crystals, without zero-point energy, spin–orbit coupling or a Hubbard U. D4 adds an attraction between pairs of atoms, whose strength goes by their elements, their numbers of neighbours and their estimated charges, and a term for triples. For many elements the pairs' strength can change abruptly with the number of neighbours, which put steps of up to 40 meV per atom in the energies of their measured crystals as we scaled the cells. Such steps turned up with Be, Na, Mg, K, Ca, Cr, Mn, Fe, Co, Ni, Rb, Sr, Tc, Ru, Pd, In, Sn, Cs, Ba, Eu, Re, Os, Tl and Pb, though seldom with some of them. Smaller ones, of up to about 7 meV per atom, also turned up with some of the other elements, most often Mo and W."}, "values": {"volume_Å3_per_atom": 8.84, "density_g_per_cm3": 3.05, "formation_energy_eV_per_atom": -2.593, "band_gap_eV": 6.83, "least_direct_gap_eV": 6.87, "magnetic_order": "none"}, "structure": {"cell": {"a": 5.014, "b": 5.177, "c": 7.012, "alpha": 106.55, "beta": 109.34, "gamma": 97.92}, "sites": [["Li", "2i", 0.2508, 0.6093, 0.1837], ["Al", "1a", 0, 0, 0], ["Al", "1b", 0, 0, 0.5], ["H", "2i", 0.3425, 0.0712, 0.3479], ["P", "2i", 0.3253, 0.6402, 0.7675], ["O", "2i", 0.1193, 0.6714, 0.8899], ["O", "2i", 0.1401, 0.96, 0.2749], ["O", "2i", 0.2606, 0.7885, 0.6035], ["O", "2i", 0.3052, 0.3308, 0.6617], ["O", "2i", 0.3563, 0.2383, 0.0707]], "relaxed_in": "r²SCAN+D4", "starting_structure": "a measured one from the Crystallography Open Database", "before_relaxation": {"space_group": "P-1", "cell": {"a": 5.032, "b": 5.188, "c": 7.019, "alpha": 106.62, "beta": 109.27, "gamma": 97.9}, "sites": [["Li", "2i", 0.2506, 0.6102, 0.1899], ["Al", "1a", 0, 0, 0], ["Al", "1b", 0, 0, 0.5], ["H", "2i", 0.312, 0.054, 0.348], ["P", "2i", 0.3261, 0.6418, 0.7665], ["O", "2i", 0.1221, 0.6753, 0.8897], ["O", "2i", 0.1361, 0.9581, 0.2735], ["O", "2i", 0.2627, 0.7903, 0.6035], ["O", "2i", 0.3018, 0.3326, 0.6592], ["O", "2i", 0.3562, 0.24, 0.0743]]}}, "measured": ["Measured at an unlisted temperature: a = 5.032 Å, b = 5.188 Å, c = 7.019 Å, α = 106.62°, β = 109.27° and γ = 97.90° (Groat et al., American Mineralogist 75, 992, 1990; COD 9001290). The relaxed volume is 0.7% smaller. In the measured cell, the relaxed fractional coordinates put every atom but H within 0.05 Å of its measured place, and every H within 0.17 Å. A measured place of H is often rough, above all where it was found with X-rays, which hardly see H and put it too near the atom that it is bonded to."], "notes_on_the_results": {"notes": ["Relaxed LiAl(PO₄)(OH): space group P-1, 18 atoms in the primitive cell, 8.84 Å³ per atom, 3.05 g/cm³", "Neighbours: Li has 6 O (5 at 1.97 to 2.08 and 1 at 2.80 Å) and 1 Li at 2.74 Å [3 more O at 3.22 to 3.31 Å]. Al1 and Al2 have 6 O at 1.85 to 1.92 Å [AlO₆ octahedron, angles 86 to 94°]. H has 1 O at 0.97 Å, and faces 1 O at 1.90 Å (O–H···O 160°). P has 4 O (3 at 1.53 and 1 at 1.54 Å). O1 has 1 P at 1.54 Å, 1 Al at 1.92 Å and 2 Li at 2.00 and 2.08 Å. O2 has 1 H at 0.97 Å, 2 Al at 1.90 Å and 1 Li at 1.97 Å. O3 has 1 P at 1.53 Å, 1 Al at 1.91 Å (P–O–Al 140°) and 1 Li at 2.80 Å. O4 and O5 have 1 P at 1.53 Å, 1 Al at 1.85 to 1.89 Å and 1 Li at 2.06 to 2.07 Å. The shortest Li–P distance is 2.61 Å, Li–Al 2.91 Å and Al–Al 3.51 Å.", "DFT ends in this structure both from the starting structure and from a learned potential's guess.", "Formation energy: −2.593 eV per atom, from bcc Li (space group Im-3m), fcc Al (space group Fm-3m), H₂ molecules, black P (space group Cmce; measured enthalpies usually start from red P or else from white P, which lies higher) and O₂ molecules.", "Magnetism: no moments survive from a start with parallel spins.", "Band gap (r²SCAN+D4): 6.83 eV, indirect, from a point near k = (0.33, 0.08, −0.23) to Γ. The least direct gap is 6.87 eV, at Γ. Here k is in the reciprocal axes of the conventional cell."]}, "run_times": {"this_calculation": ["r²SCAN+D4 single point, 3 runs (18 atoms): from 5 s (72 k-points, spin-polarised) to 13 s (270 k-points) on 16 vCPUs (AMD EPYC), summing to 23 s.", "r²SCAN+D4 relaxation, 2 runs (18 atoms, 7 steps): 7 s (45 k-points) and 10 s (72 k-points) on 16 vCPUs.", "r²SCAN+D4 single point with band energies, 2 runs (18 atoms, 72 k-points): 5 s (bands at 30 k-points) and 8 s (bands at 215 k-points) on 16 vCPUs.", "r²SCAN+D4 single point with band energies (18 atoms, 72 k-points, bands at 15 k-points): 6 s on 4 vCPUs (AMD EPYC).", "Together these used 15 vCPU-minutes."]}}